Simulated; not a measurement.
{"material": "amorphous Co₃₅Fe₂₇B₂₄Si₁₄", "nominal_atomic_percent": {"B": 24.0, "Co": 35.0, "Fe": 27.0, "Si": 14.0}, "how_its_cells_were_made": "The learned potential PET-OMat-S 1.0 cooled 4 melts of about 100 atoms (starting temperature 2400 to 2700 K) at 66 to 74 K/ps, with its pressure corrected to DFT's, to 45% of their starting temperature, and then to 300 K in a few ps. VASP, in r²SCAN at one k-point, with collinear spin from a ferromagnetic start, then relaxed each glass's atoms and volume at 0 K. So fast a quench leaves more disorder than a real glass has, and the composition may really crystallise or unmix.", "cell": "Number 2 of 4. One cell's values scatter about the glass's.", "atoms_in_the_cell": {"B": 24, "Co": 36, "Fe": 27, "Si": 14}, "structure": {"method": "A learned potential's quench, relaxed in r²SCAN by VASP.", "cubic_cell_side_angstrom": 9.973, "positions_angstrom": {"B": [[2.19, 6.4, 3.78], [1.67, 0.49, 9.45], [9.0, 5.75, 6.3], [5.08, 4.42, 1.32], [8.63, 0.2, 8.93], [7.01, 9.82, 3.21], [9.25, 2.69, 6.83], [7.37, 3.6, 4.55], [0.69, 9.5, 6.66], [3.66, 7.09, 0.83], [0.47, 1.41, 2.16], [2.82, 1.19, 2.14], [7.42, 3.23, 2.78], [9.5, 6.48, 2.32], [3.33, 7.0, 6.68], [4.86, 7.9, 1.78], [6.68, 0.76, 7.15], [8.26, 0.58, 4.38], [6.06, 6.94, 8.77], [2.05, 2.17, 4.88], [8.2, 9.83, 0.6], [5.97, 7.63, 5.22], [9.93, 3.15, 9.6], [5.79, 2.83, 2.07]], "Co": [[5.66, 4.86, 8.55], [5.45, 8.49, 3.52], [1.69, 6.42, 8.43], [3.83, 1.96, 3.85], [3.03, 7.91, 2.7], [5.55, 4.2, 3.54], [7.02, 4.39, 1.25], [0.06, 7.53, 6.85], [3.39, 4.97, 7.18], [7.97, 7.67, 3.33], [5.72, 2.5, 7.45], [3.64, 4.83, 9.87], [3.45, 2.53, 6.35], [0.4, 9.08, 8.79], [8.04, 2.03, 8.35], [6.46, 1.76, 3.79], [1.6, 2.8, 3.02], [5.51, 6.33, 0.68], [1.76, 2.19, 0.54], [9.52, 3.21, 1.63], [7.67, 6.36, 7.66], [4.36, 8.73, 5.83], [3.53, 5.53, 2.32], [9.0, 9.94, 2.54], [7.11, 5.68, 5.11], [5.38, 6.47, 6.75], [6.8, 9.59, 5.26], [3.99, 6.93, 8.67], [3.8, 2.98, 1.75], [9.54, 9.09, 4.87], [7.72, 1.95, 5.83], [0.29, 1.41, 5.69], [2.38, 8.63, 7.38], [1.51, 9.71, 1.34], [0.88, 5.15, 3.06], [8.33, 5.02, 3.15]], "Fe": [[2.93, 4.26, 4.48], [1.52, 5.8, 5.88], [8.64, 9.88, 6.98], [9.66, 1.13, 0.31], [1.98, 8.11, 5.09], [9.07, 2.26, 3.66], [0.7, 8.06, 2.99], [9.58, 4.46, 7.89], [1.54, 6.79, 0.93], [4.12, 6.41, 4.73], [0.66, 1.75, 8.15], [1.44, 0.4, 3.73], [6.12, 8.69, 7.49], [9.64, 5.24, 0.52], [5.62, 2.69, 9.92], [5.04, 8.69, 9.77], [5.18, 0.66, 1.99], [9.39, 8.12, 0.98], [9.43, 4.08, 5.19], [7.41, 4.11, 6.85], [4.29, 0.45, 7.83], [7.7, 8.36, 9.19], [3.66, 0.77, 0.16], [7.43, 1.63, 1.39], [1.72, 4.07, 8.74], [6.77, 8.75, 1.46], [9.68, 6.56, 4.55]], "Si": [[7.72, 6.52, 1.11], [3.69, 2.79, 8.67], [7.96, 7.72, 5.91], [1.37, 3.46, 6.47], [1.81, 4.32, 1.21], [6.36, 0.56, 9.38], [2.63, 8.59, 9.63], [7.75, 4.07, 9.25], [6.01, 6.34, 2.98], [2.55, 0.44, 6.04], [3.66, 9.7, 3.87], [5.16, 4.2, 5.84], [5.16, 1.18, 5.61], [9.49, 6.85, 8.93]]}}, "density": {"method": "The volume that VASP's r²SCAN gave after the learned potential's quench.", "known_error": "Against 31 measured amorphous metals it was 3% high on average, and its root-mean-square error in a change was 9%.", "g_per_cm3": 7.17}}